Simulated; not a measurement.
{"formula": "Li2TlNpO6", "space_group": "R3", "property": "refractive index and optical absorption", "method": {"name": "r²SCAN by independent particles, moved to HSE06's gap, without excitons, local fields, phonons or spin–orbit coupling", "program": "dft", "known_error": "In our tests on 54 crystals with direct gaps over 1.2 eV, it missed the refractive index measured below the gap by 3% on average, while Abbe numbers were about a quarter too high, and absorption near the edge was often only half the measured."}, "notes": ["The onsets share the error of HSE06's gap. In our three tests on gaps that end in an empty f level, HSE06 without spin–orbit coupling lay 0 to 1.1 eV above the measured optical gap.", "Coordinates of k are in the reciprocal axes of the conventional cell.", "The remaining notes are on the crystal's structure and ground state.", "Where empty 5f levels set the gap, that in r²SCAN can be far narrower than a hybrid functional's, and we haven't tested it against measurement.", "With spin–orbit coupling a gap in r²SCAN is usually too narrow, so it needn't be nearer the real one than the gap without."], "caution": "Some of these results are doubtful; see the notes after them.", "structure": {"cell": {"a": 5.347, "c": 14.647}, "sites": [["Li", "3a", 0, 0, 0], ["Li", "3a", 0, 0, 0.4819], ["Tl", "3a", 0, 0, 0.2098], ["Np", "3a", 0, 0, 0.7034], ["O", "9b", 0.0074, 0.7047, 0.6199], ["O", "9b", 0.005, 0.3563, 0.4426]], "relaxed_in": "r²SCAN", "starting_structure": "a calculated one from the Alexandria database"}, "values": {"refractive_index_at_long_wavelengths": 2.28, "electronic_permittivity": 5.21, "refractive_index_at_589_nm": 2.42, "refractive_index_at_589_nm_by_polarisation": {"across c": 2.42, "along c": 2.41}, "birefringence_at_long_wavelengths": 0.003, "birefringence_at_589_nm": 0.004, "abbe_number": null, "onset_of_direct_absorption_at_1_per_μm_eV": 2.74, "onset_above_band_gap_eV": 0.37, "onset_of_direct_absorption_at_10_per_μm_eV": 3.63, "direct_absorption_at_589_nm_per_μm": 0, "efficiency_of_an_ideal_solar_cell_0.5_μm_thick_by_direct_absorption_percent": 7.0}, "ground_state": {"method": "r²SCAN", "program": "dft", "energy_above_hull_meV_per_atom": 90, "magnetic_order": "none"}, "notes_on_the_results": {"notes": ["Every transition is moved up by 1.45 eV, which makes the least direct gap 2.61 eV, as in HSE06. The band gap in HSE06 is 2.37 eV, and without phonons nothing is absorbed between the two.", "The transition across r²SCAN's least direct gap, at the zone-boundary point k = (0.5, 0, 0.5), is forbidden or nearly so: its Kane energy 2|p|²/m is under 0.01 eV. No transition at that point up to 3.0 eV higher has a mean Kane energy of 1 eV.", "Some polarisation reaches 1 per μm at 2.70 eV, and at 3.00 eV all of them do, a spread of 0.29 eV. By axis, it is first reached at 2.70 eV across c and 3.00 eV along c.", "Up to 10 eV, the mean ε₂, smoothed by 0.1 eV, has peaks of 6.2 at 4.4 eV, 4.0 at 5.4 eV and 9.6 at 6.9 eV.", "The mean index rises by 0.1348 from 656 to 486 nm, for an Abbe number of 10.5, which doesn't count, since the crystal absorbs at or near those wavelengths.", "Sunlight (AM1.5G) offers 7.9 mA/cm² above the band gap of 2.37 eV, of which a film 500 nm thick on a mirror, with no reflection at its front, absorbs 3.7 by direct transitions. With only the radiative loss of a perfect absorber with that gap, a film's efficiency would be 7.0%. That is as uncertain as the absorption near the edge.", "The shift exceeds the gap that it corrects, so the strength of the absorption near the edge is uncertain. With an empty 5f shell, the real absorption can begin far under HSE06's gap. UO₃'s begins about 1 eV under it (Wei et al., Chem. Sci. 16, 6744, 2025), and uranyl salts absorb from 2.5 eV (Skrodzki et al., Sci. Rep. 8, 11629, 2018), though our HSE06 gives UO₂F₂ a gap of 5.0 eV. If p, d or f levels of Tl and Np form a band edge, spin–orbit coupling mixes them, which can brighten a weak or forbidden transition, though not one that parity forbids, and can shrink the spread between polarisations. r²SCAN misplaces the f levels of Np, so the transitions from or to them are unreliable.", "Spin–orbit coupling, which is left out, narrows the least direct gap by 0.32 eV, and may move the onsets by as much. A solar cell's efficiency could be far from this one."]}, "run_times": {"this_property": ["HSE06 single point with band energies (10 atoms, 5×5×5 k-mesh, bands at 4 k-points): 90 s on 16 vCPUs (Intel Xeon).", "r²SCAN single point with independent-particle optics, 2 runs (10 atoms, 162 k-points): 17 s (1 k-point for the optics, 26 empty bands) and 17 min (40 empty bands, k·p interpolation between the k-points) on 4 vCPUs (Intel Xeon).", "Together these used 94 vCPU-minutes."]}}